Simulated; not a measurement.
{"formula": "GdS2", "space_group": "P2_1/c", "property": "relaxed structure and formation energy", "method": {"name": "r²SCAN", "program": "dft", "known_error": "On compounds other than oxides and halides in our tests, it missed measured formation enthalpies by 0.06 eV per atom and volumes by 1.6% on average. Its competing phases and elements may have used any of our builds. Put on one zero, their energies agreed within 0.13 meV per atom in nine of ten, but about one magnetic run in fifty ended in another state."}, "notes": ["A learned potential took the relaxation's first steps, and DFT finished it. No distortion of lower symmetry was looked for, except any that an order of spins or orbitals brings, so the crystal may be unstable against one.", "The hull is built from a list of measured and predicted phases of these elements, in the same method. Most of those were relaxed by a learned potential and then loosely by DFT, which in a few left the potential's cell as it was.", "A label such as S1 counts that element's sites, in the structure's order.", "r²SCAN can choose the wrong magnetic order, or give one to a crystal that really has none."], "structure": {"cell": {"a": 7.956, "b": 3.952, "c": 7.915, "beta": 90.15}, "sites": [["Gd", "4e", 0.2243, 0.2112, 0.3706], ["S", "4e", 0.1321, 0.7377, 0.1257], ["S", "4e", 0.4967, 0.6584, 0.3906]], "relaxed_in": "r²SCAN", "before_relaxation": {"source": "a calculated one from the Materials Project", "space_group": "P2_1/c", "cell": {"a": 7.958, "b": 3.951, "c": 7.912, "beta": 90.16}, "sites": [["Gd", "4e", 0.224, 0.2124, 0.3707], ["S", "4e", 0.1321, 0.7382, 0.1256], ["S", "4e", 0.4967, 0.6577, 0.3909]]}}, "values": {"formation_energy_eV_per_atom": -1.978, "energy_above_hull_meV_per_atom": 5, "cohesive_energy_eV_per_atom": 5.29, "band_gap_eV": 0.73, "gap_is_direct": false, "least_direct_gap_eV": 1.42, "density_g_per_cm3": 5.91, "volume_Å3_per_atom": 20.74, "magnetic_order": "antiferromagnetic", "kind_of_order_is_decided_in_this_method": true, "net_moment_μB_per_formula_unit": 0.0, "dimensions_of_bonding": 3, "is_polar": false, "nearest_neighbours_Å": {"S–S": 2.14, "Gd–S": 2.79}, "neighbours": {"Gd": "9 S at 2.79 to 3.08 Å", "S1": "5 Gd at 2.79 to 3.06 Å", "S2": "1 S at 2.14 Å and 4 Gd at 2.80 to 3.08 Å"}, "shortest_distances_of_other_pairs_Å": {"Gd–Gd": 3.95}, "lowest_mixture_of_other_formulas": [{"formula": "Gd10S19", "space_group": "P4_2/n", "share_of_atoms": 0.967, "formation_energy_eV_per_atom": -2.051, "structure_is_from": "the Materials Project"}, {"formula": "S", "share_of_atoms": 0.033}], "energy_above_that_mixture_meV_per_atom": 5}, "measured": ["Measured on GdS2 (phase not stated): density 5.98 g/cm³ (x-ray)."], "notes_on_the_results": {"notes": ["Through its 9 S, Gd shares faces with 4 Gd, edges with 8 Gd, and corners with 4 Gd.", "The formation energy is relative to ferromagnetic hcp Gd and orthorhombic S₈.", "Another structure of this formula, one built by analogy with a form of LaS₂, in space group Pnma, lies 6 meV per atom above the crystal.", "The relaxed crystal is itself among the listed phases, one from the Materials Project, and the Materials Project or the COD lists a sample in its space group.", "The band gap is indirect, from the zone-boundary point k = (0.5, 0.5, −0.5) to Γ. The least direct gap lies at Γ. Here k is in the reciprocal axes of the conventional cell.", "At its size, the gap in r²SCAN is typically 20 to 40% too narrow, by our tests, and can be under half the real one."]}, "run_times": {"relaxation_and_ground_state": ["r²SCAN single point, 9 runs (spin-polarised): from 4 s (12 atoms, 40 k-points) to 17 s (24 atoms, 45 k-points, light settings) on 16 vCPUs (AMD EPYC), summing to 96 s.", "r²SCAN single point, 13 runs (spin-polarised): from 17 s (12 atoms, 72 k-points, light settings) to 2.1 min (12 atoms, 168 k-points) on 4 vCPUs, summing to 7.8 min.", "r²SCAN relaxation (12 atoms, 72 k-points, spin-polarised, 6 steps): 7 s on 16 vCPUs (AMD EPYC 9R45).", "r²SCAN single point with band energies, 4 runs (12 atoms, 168 k-points, spin-polarised): from 56 s (bands at 6 k-points) to 99 s (bands at 12 k-points) on 4 vCPUs (Intel Xeon), summing to 5.4 min.", "Together these used 80 vCPU-minutes."]}}